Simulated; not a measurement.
{"formula": "CeCrOSe2", "space_group": "C2/m", "property": "magnetic ground state among collinear orders", "method": {"name": "r²SCAN", "program": "dft", "known_error": "On compounds of Ce, Yb and the actinides in our tests, it told rightly whether a magnet has a net moment or is an antiferromagnet in 29 of 41, and gave moments to 30 of 43 that have no magnetic order."}, "notes": ["The moments are spins alone, and a site's is that within a sphere whose radius is about 0.4 of its atom's shortest bond.", "A label such as Cr1 counts that element's sites, in the structure's order.", "The polarisation is averaged over about 0.1 eV.", "r²SCAN leaves the 4f electron of trivalent Ce at the Fermi level, which can make an insulator a metal. A partly filled 4f shell has several states in r²SCAN, and a calculation can end in one that is up to 0.1 eV per atom above the lowest.", "Without a U, r²SCAN can turn an insulating sulfide or selenide with moments into a metal, as r²SCAN did GaV₄S₈ in our tests, though most such metals had no gap in HSE06 either.", "r²SCAN can give a metal moments that are too large, or that the real one lacks, and can choose the wrong order.", "The moment on Ce is the spin alone, without the orbital moment, which opposes the spin and is usually larger."], "caution": "Some of these results are doubtful; see the notes after them.", "values": {"magnetic_order": "ferromagnetic", "kind_of_order_is_decided_in_this_method": true, "net_moment_μB_per_formula_unit": 4.0, "magnetisation_T": 0.5, "site_moments_μB": {"Ce": 0.87, "Cr1": 2.95, "Cr2": 2.61, "Se1": -0.09, "Se2": -0.09}, "spin_polarisation_at_fermi_level_percent": 100, "whole_band_gap_of_the_insulating_spin_eV": 0.66, "list_of_orders": [{"order": "parallel spins", "energy_meV_per_magnetic_atom": 0}, {"order": "spins opposed in none of the Cr1–Cr1 pairs at 3.86 Å, none of the Cr1–Cr2 pairs at 4.57 Å, all of the Cr1–Cr1 pairs at 6.16 Å, all of the Ce–Ce pairs at 3.78 Å and all of the Ce–Cr2 pairs at 3.56 Å", "energy_meV_per_magnetic_atom": 4.2}, {"order": "spins opposed in none of the Cr1–Cr1 pairs at 3.86 Å, none of the Cr1–Cr2 pairs at 4.57 Å, all of the Cr1–Cr1 pairs at 6.16 Å, all of the Ce–Ce pairs at 3.78 Å and none of the Ce–Cr2 pairs at 3.56 Å", "energy_meV_per_magnetic_atom": 6.6}, {"order": "Ce opposed to Cr (spins opposed in none of the Cr1–Cr1 pairs at 3.86 Å, none of the Cr1–Cr2 pairs at 4.57 Å, none of the Cr1–Cr1 pairs at 6.16 Å, none of the Ce–Ce pairs at 3.78 Å and all of the Ce–Cr2 pairs at 3.56 Å)", "energy_meV_per_magnetic_atom": 13.9}, {"order": "spins opposed in all of the Cr1–Cr1 pairs at 3.86 Å, half of the Cr1–Cr2 pairs at 4.57 Å, half of the Cr1–Cr1 pairs at 6.16 Å, half of the Ce–Ce pairs at 3.78 Å and all of the Ce–Cr2 pairs at 3.56 Å", "energy_meV_per_magnetic_atom": 29}]}, "structure": {"cell": {"a": 11.69, "b": 3.865, "c": 8.287, "beta": 90.46}, "sites": [["Ce", "4i", 0.2274, 0, 0.306], ["Cr", "2a", 0, 0, 0], ["Cr", "2d", 0, 0.5, 0.5], ["O", "4i", 0.3338, 0, 0.5574], ["Se", "4i", 0.0467, 0, 0.6989], ["Se", "4i", 0.3598, 0, 0.9695]], "relaxed_in": "r²SCAN", "starting_structure": "a calculated one from the Materials Project"}, "ground_state": {"method": "r²SCAN", "program": "dft", "energy_above_hull_meV_per_atom": 0}, "notes_on_the_results": {"notes": ["By their coarse meshes of k-points, the list's energies can be several meV off.", "This is the lowest state found from 16 collinear starts. The list's distances and energies, per Ce or Cr atom, are from rougher runs with fewer k-points, on the structure relaxed from parallel spins. With the two compared states relaxed and with the full k-points, the best other state lies 4.2 meV per Ce or Cr atom higher. The list leaves out further states, from +6.8 up.", "It is a half-metal, with its gap in the minority spin."]}}